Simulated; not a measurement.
{"formula": "GeSe2", "space_group": "I-42d", "property": "effective masses", "method": {"name": "r²SCAN+rVV10 without spin–orbit coupling or phonons, as the bare bands' conductivity masses, averaged over each edge's carriers at 300 K", "program": "The DFT code and BoltzTraP2 26.3.1", "known_error": "In our tests against HSE06 with spin–orbit coupling, r²SCAN's mean masses were 8% off for the electrons of 12 semiconductors and 13% off for the holes of nine, which were mostly too light."}, "notes": ["A carrier's mass is the harmonic mean over directions.", "The distance to the next band is the least at one k-point, among the states within 0.1 eV of the edge.", "Coordinates of k are in the reciprocal axes of the conventional cell.", "The remaining notes are on the crystal's structure and ground state.", "The gap in r²SCAN+rVV10 is typically 20 to 30% too narrow, by our tests."], "structure": {"cell": {"a": 5.798, "c": 9.629}, "sites": [["Ge", "4a", 0, 0, 0], ["Se", "8d", 0.2474, 0.25, 0.125]], "relaxed_in": "r²SCAN+rVV10", "starting_structure": "a calculated one from the Materials Project"}, "values": {"electron_mass_mₑ": 0.65, "electron_masses_by_direction_mₑ": {"in the ab plane": 0.73, "along c": 0.55}, "electron_density_of_states_mass_mₑ": 1.0, "effective_density_of_conduction_states_at_300_K_per_cm3": 2.5e+19, "conduction_bottom_at": "near k = (0, 0, 0.97)", "distance_to_the_next_conduction_band_eV": 0.0, "hole_mass_mₑ": 0.72, "hole_masses_by_direction_mₑ": {"in the ab plane": 0.94, "along c": 0.48}, "hole_density_of_states_mass_mₑ": 0.71, "effective_density_of_valence_states_at_300_K_per_cm3": 1.5e+19, "valence_top_at": "Γ", "distance_to_the_next_valence_band_eV": 0.27}, "ground_state": {"method": "r²SCAN+rVV10", "program": "dft", "energy_above_hull_meV_per_atom": 0, "magnetic_order": "none"}, "run_times": {"this_property": ["r²SCAN+rVV10 single point with band energies, 3 runs (6 atoms, 75 k-points): from 19 s (bands at 1 k-point) to 30 s (bands at 118 k-points) on 4 vCPUs, summing to 73 s.", "r²SCAN+rVV10 single point with band energies, 4 runs (6 atoms, 75 k-points): from 9 s (bands at 232 k-points) to 18 s (bands at 320 k-points) on 16 vCPUs, summing to 49 s.", "BoltzTraP2, band interpolation and Boltzmann transport (6 atoms, 5 bands, 603 irreducible k-points): 31 s on 4 vCPUs (AMD EPYC).", "Together these used 20 vCPU-minutes."]}}